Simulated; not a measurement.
{"formula": "La2Pd3PtZn4", "space_group": "P-4m2", "property": "relaxed structure and formation energy", "method": {"name": "r²SCAN", "program": "dft", "known_error": "On alloys and other crystals with few anions or none in our tests, it missed measured formation enthalpies by 0.05 eV per atom and volumes by 1.5% on average. Its competing phases and elements may have used any of our builds. Put on one zero, their energies agreed within 0.13 meV per atom in nine of ten, but about one magnetic run in fifty ended in another state."}, "notes": ["A learned potential took the relaxation's first steps, and DFT finished it. No distortion of lower symmetry was looked for, except any that an order of spins or orbitals brings, so the crystal may be unstable against one.", "The values with spin–orbit coupling rest on a further run, with no atom moved. All the others leave it out.", "The hull is built from a list of measured and predicted phases of these elements, in the same method. Most of those were relaxed by a learned potential and then loosely by DFT, which in a few left the potential's cell as it was.", "In our tests the cohesive energies of 22 transition metals missed by 0.4 eV per atom on average, and a compound carries its elements' errors in proportion.", "The states at the Fermi level are averaged over about 0.1 eV.", "A label such as Pd1 counts that element's sites, in the structure's order.", "The formation energy is relative to double hcp La, fcc Pd (ferromagnetic in r²SCAN, unlike the real metal; the moments lower that metal by about 10 meV per Pd atom), fcc Pt and hcp Zn.", "Our list of phases has no other structure of this formula, so none was compared."], "values": {"formation_energy_eV_per_atom": -0.719, "energy_above_hull_meV_per_atom": 45, "cohesive_energy_eV_per_atom": 3.89, "band_gap_eV": 0.0, "states_at_fermi_level_per_eV_per_atom": 0.48, "unenhanced_sommerfeld_coefficient_mJ_per_K2_per_mol_of_atoms": 1.14, "density_g_per_cm3": 9.08, "volume_Å3_per_atom": 19.27, "magnetic_order": "none", "formation_energy_with_spin_orbit_eV_per_atom": -0.713, "band_gap_with_spin_orbit_eV": 0.0, "states_at_fermi_level_with_spin_orbit_per_eV_per_atom": 0.48, "dimensions_of_bonding": 3, "is_polar": false, "nearest_neighbours_Å": {"Pd–Zn": 2.51, "Pt–Zn": 2.53, "La–Zn": 3.26}, "neighbours": {"La": "8 Zn (4 at 3.26 and 4 at 3.44 Å), 6 Pd (4 at 3.31 and 2 at 3.33 Å) and 2 Pt at 3.33 Å", "Pd1": "4 Zn at 2.53 Å, 4 Pt at 3.03 Å and 4 La at 3.33 Å [distorted cuboctahedron]", "Pd2": "5 Zn (1 at 2.51 and 4 at 2.55 Å) and 4 La at 3.31 Å", "Pt": "4 Zn at 2.53 Å, 4 Pd at 3.03 Å and 4 La at 3.33 Å [distorted cuboctahedron]", "Zn1 and Zn2": "4 Pd at 2.55 Å, 4 Zn at 3.03 Å and 4 La at 3.44 Å [distorted cuboctahedron]", "Zn3": "3 Pd (1 at 2.51 and 2 at 2.53 Å), 2 Pt at 2.53 Å and 4 La at 3.26 Å"}, "lowest_mixture_of_other_formulas": [{"formula": "LaPd2Zn3", "space_group": "P6/mmm", "share_of_atoms": 0.36, "formation_energy_eV_per_atom": -0.64, "structure_is_by_analogy": true}, {"formula": "LaPd3Zn2", "space_group": "P6/mmm", "share_of_atoms": 0.36, "formation_energy_eV_per_atom": -0.733, "structure_is_by_analogy": true}, {"formula": "La3Pt4Zn4", "space_group": "Immm", "share_of_atoms": 0.22, "formation_energy_eV_per_atom": -0.963, "structure_is_from": "the Materials Project"}, {"formula": "LaPtZn", "space_group": "Pnma", "share_of_atoms": 0.06, "formation_energy_eV_per_atom": -0.972, "structure_is_by_analogy": true}], "energy_above_that_mixture_meV_per_atom": 45}, "structure": {"cell": {"a": 4.291, "c": 10.467}, "sites": [["La", "2g", 0, 0.5, 0.2428], ["Pd", "1a", 0, 0, 0], ["Pd", "2g", 0, 0.5, 0.6315], ["Pt", "1b", 0.5, 0.5, 0], ["Zn", "1c", 0.5, 0.5, 0.5], ["Zn", "1d", 0, 0, 0.5], ["Zn", "2g", 0, 0.5, 0.871]], "relaxed_in": "r²SCAN", "before_relaxation": {"source": "a calculated one from the Alexandria database", "space_group": "P-4m2", "cell": {"a": 4.316, "c": 10.593}, "sites": [["La", "2g", 0, 0.5, 0.2435], ["Pd", "1a", 0, 0, 0], ["Pd", "2g", 0, 0.5, 0.6336], ["Pt", "1b", 0.5, 0.5, 0], ["Zn", "1c", 0.5, 0.5, 0.5], ["Zn", "1d", 0, 0, 0.5], ["Zn", "2g", 0, 0.5, 0.8701]]}}, "notes_on_the_results": {"notes": ["No lower state came from starting with parallel or opposed spins."]}, "run_times": {"relaxation_and_ground_state": ["The learned potential PET-MAD, first guess at the structure, which DFT may not use (10 atoms): 12 s on 4 vCPUs (Intel Xeon).", "r²SCAN single point, 8 runs (10 atoms): from 10 s (196 k-points, light settings) to 29 s (432 k-points) on 4 vCPUs, summing to 2.6 min.", "r²SCAN single point, 4 runs (20 atoms, spin-polarised, light settings): from 18 s (98 k-points) to 29 s (96 k-points) on 16 vCPUs (AMD EPYC), summing to 92 s.", "r²SCAN relaxation (10 atoms, 196 k-points, 8 steps): 45 s on 4 vCPUs (Intel Xeon).", "r²SCAN single point with band energies (10 atoms, 256 k-points, bands at 115 k-points): 15 s on 16 vCPUs (Intel Xeon).", "r²SCAN single point with density of states (10 atoms, 147 k-points, 1,176-point k-mesh for the density of states): 12 s on 16 vCPUs (AMD EPYC).", "r²SCAN+SOC single point with density of states (10 atoms, 147 k-points, 1,176-point k-mesh for the density of states): 43 s on 16 vCPUs (AMD EPYC).", "Together these used 57 vCPU-minutes."]}}